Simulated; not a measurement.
{"material": "amorphous Hf₅₄Y₃₈Al₈ oxynitride with 19% N", "nominal_atomic_percent": {"Al": 3.06, "Hf": 20.64, "N": 11.74, "O": 50.04, "Y": 14.52}, "how_its_cells_were_made": "The learned potential PET-MAD-S 1.6 cooled 6 melts of about 102 atoms (starting temperature 4200 to 4500 K) at 93 to 300 K/ps, with its pressure corrected to DFT's, to 45% of their starting temperature, and then to 300 K in a few ps. VASP, in r²SCAN+rVV10 without spin, then relaxed each glass's atoms and volume at 0 K. Springs kept the hot anions from pairing. So fast a quench leaves more disorder than a real glass has, and the composition may really crystallise or unmix.", "cell": "Number 5 of 6. One cell's values scatter about the glass's.", "atoms_in_the_cell": {"Al": 4, "Hf": 21, "N": 12, "O": 51, "Y": 14}, "structure": {"method": "A learned potential's quench, last relaxed in r²SCAN+rVV10 by our DFT code.", "cubic_cell_side_angstrom": 11.052, "positions_angstrom": {"Al": [[0.85, 5.43, 4.57], [7.81, 6.2, 10.03], [7.44, 10.33, 2.35], [2.0, 0.22, 4.73]], "Hf": [[7.87, 1.08, 10.16], [9.43, 6.55, 6.02], [4.7, 9.56, 6.09], [0.46, 1.58, 9.98], [5.15, 0.96, 4.02], [0.86, 8.46, 5.28], [4.75, 3.48, 5.81], [2.53, 3.15, 3.54], [3.0, 6.59, 2.57], [6.48, 7.31, 1.22], [1.12, 4.57, 0.86], [7.46, 1.53, 6.71], [2.13, 9.44, 8.25], [2.39, 3.74, 8.85], [0.47, 2.3, 6.16], [4.25, 9.67, 1.16], [3.51, 1.7, 0.72], [4.4, 1.12, 8.91], [5.73, 5.95, 4.27], [6.53, 7.07, 7.12], [8.93, 9.27, 0.29]], "N": [[2.57, 2.03, 9.93], [6.35, 2.47, 5.11], [0.66, 2.92, 8.09], [6.39, 1.1, 8.56], [7.93, 8.5, 2.07], [5.23, 8.34, 0.05], [4.09, 4.68, 4.09], [3.16, 5.45, 0.95], [6.79, 5.43, 0.32], [9.91, 8.18, 4.9], [8.23, 0.12, 0.91], [5.05, 6.98, 2.67]], "O": [[4.43, 2.29, 2.5], [1.13, 1.61, 3.93], [10.52, 8.67, 10.1], [7.93, 3.08, 10.28], [9.39, 5.51, 9.99], [10.8, 3.27, 10.95], [4.85, 7.69, 8.26], [2.73, 8.31, 1.54], [5.14, 7.67, 5.46], [1.17, 7.18, 3.62], [9.52, 2.46, 5.94], [2.86, 9.24, 10.13], [5.3, 5.32, 6.45], [4.14, 2.84, 7.74], [1.36, 5.18, 9.94], [5.66, 10.59, 2.49], [1.45, 3.84, 5.29], [8.52, 7.8, 7.33], [4.99, 2.9, 10.84], [1.0, 10.01, 4.08], [10.56, 5.66, 1.42], [3.82, 5.2, 8.75], [1.33, 6.44, 5.97], [1.41, 0.53, 6.38], [0.16, 0.61, 0.64], [0.33, 8.79, 7.32], [3.7, 10.64, 4.57], [6.96, 4.79, 3.09], [6.99, 5.8, 8.57], [6.15, 10.91, 5.41], [6.48, 9.16, 7.08], [8.78, 11.03, 6.69], [3.6, 2.02, 4.97], [2.09, 7.41, 8.59], [7.72, 7.87, 10.43], [2.79, 8.77, 6.33], [9.61, 1.3, 9.15], [2.77, 11.05, 1.43], [1.54, 4.86, 2.99], [10.49, 9.23, 1.67], [8.4, 10.92, 3.7], [10.23, 5.47, 7.46], [2.04, 2.83, 1.55], [0.88, 10.78, 9.16], [7.58, 3.32, 7.56], [10.09, 5.33, 4.43], [4.01, 10.5, 7.87], [9.3, 2.77, 2.61], [7.54, 6.18, 5.43], [4.76, 0.13, 10.71], [8.13, 10.15, 9.53]], "Y": [[9.52, 3.72, 8.58], [6.01, 9.42, 9.29], [8.11, 9.54, 5.39], [3.56, 6.97, 10.2], [9.92, 10.11, 8.28], [10.21, 0.72, 2.59], [10.07, 7.42, 2.78], [5.2, 4.35, 1.55], [3.34, 6.58, 6.92], [11.04, 6.77, 9.0], [8.92, 4.18, 0.9], [6.01, 3.93, 9.12], [1.16, 9.72, 0.45], [8.46, 3.69, 4.33]]}}, "density": {"method": "The volume that VASP's r²SCAN+rVV10 gave after the learned potential's quench.", "known_error": "It was 4% from the measured density (root mean square) in 45 oxide glasses and dense films.", "g_per_cm3": 7.48}, "thermal_conductivity": {"method": "Calculated by the harmonic theory of Allen and Feldman, in r²SCAN+rVV10 without spin, by our plane-wave PAW DFT code. That relaxed the cell's atoms again at its volume, to 0.003 eV/Å, and found its force constants by perturbation theory, at 500 eV and Γ. They were interpolated to 4×4×4 wavevectors, with the long-ranged forces of the Born charges. A mode's diffusivity sums its couplings to the others by the heat flux, and we gave that sum's delta function a Gaussian's standard deviation of 1.1 meV, which is four spacings of the lower half of the modes. The modes have Bose–Einstein statistics, and the structure is frozen at every temperature. Anharmonicity, the long free paths of sound waves, any electrons' heat and a film's interfaces are left out.", "known_error": "It usually reads low, and it failed its check on films. For about 55 bulk oxide glasses at room temperature, it gave a median 0.8 of the measured value, and 0.65 to 1.1 for eight in ten. About a quarter of those were measured as diffusivities, which we multiplied by our own heat capacities. For 19 oxide and nitride films the median was 0.8 too, but that range was 0.5 to 1.6, and it predicted the changes between one laboratory's films no better than assuming none. In–Zn and In–Ga–Zn oxides read 0.45 to 0.75, and no oxide of Hf or Zr could be checked. Other temperatures are nearly unchecked, and the cold values can be much lower still, as Si₃N₄'s was at 100 K.", "at_300_k_w_per_m_k": 0.788, "along_x_y_and_z_at_300_k_w_per_m_k": [0.75, 0.829, 0.786], "by_temperature_w_per_m_k": {"100 K": 0.414, "150 K": 0.557, "200 K": 0.661, "250 K": 0.735, "300 K": 0.788, "400 K": 0.854, "500 K": 0.89, "600 K": 0.912}}, "dielectric_response": {"method": "Perturbation theory in r²SCAN+rVV10 by our DFT code, on a shifted 2×2×2 mesh, with the ions' part from the harmonic modes at Γ. One soft mode can dominate that part in a cell.", "known_error": "These weren't themselves checked against measurements. In 356 oxide cells both constants were a median 2% above those of a method in VASP, whose static constant erred by about 25% against measured oxides. That one was 1.6 to 1.8 times too high for five of nine films with much La or Zr, and only 0.4 to 0.6 of the four highest measured constants, those of Nb₂O₅, SrTa₂O₆, LaLuO₃ and a bismuth borate.", "electronic_dielectric_constant": 4.55, "static_dielectric_constant": 19.8, "mean_born_charges_e": {"Al": 2.77, "Hf": 4.57, "N": -2.92, "O": -2.47, "Y": 3.86}}, "notes_on_the_results": {"remarks": ["1 of the 6 melts showed Bragg peaks at first, and ended amorphous only when cooled again, faster."]}, "run_times": ["r²SCAN+rVV10 relaxation, perturbation theory with a field and Allen–Feldman sums in our DFT code (102 atoms): 770 s on 16 vCPUs (AMD EPYC)."]}